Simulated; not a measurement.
{"material": "amorphous SiO₂/largely crystalline HfO₂ with an oxide layer of 50% Ba and 50% Sr", "family": "dipole layers between amorphous silica and largely crystalline hafnia", "design": {"dopant": "Ba", "codopant": "Sr", "share": 50}, "added_cations_1e14_per_cm2": {"Ba": 3.63, "Sr": 3.63}, "method": "Learned potentials made this structure. NEP89 quenched the two films, and PET-MAD relaxed them, and then, with every mass set to 25 u, melted the middle of the stack at 5000 K, held it at 3200 K for 4.5 ps, cooled it to 1400 K in 9 ps and then to 100 K, and relaxed it. r²SCAN at 500 eV (PAW, Γ point, dipole correction) then relaxed it for up to 12 steps, towards 0.12 eV/Å. Atoms tagged 0 stayed where the potentials put them, and those tagged 2 moved as one body. The undoped stacks' and crystalline oxides' values were calculated beforehand in the DFT code, with the same PAW files. A threshold shift is the vacuum step of a blank, which is the same stack with a layer of HfO₂, less this stack's.", "check_against_measurements": "This method missed its check: for six elements, differences between mean shifts were 0.32 V off, where 0.25 was allowed and predicting no change gives 0.44. That supports a large change's direction, and not its size. The other quantities are unchecked. No measured shift was compared for Ba. Measured with Sr alone, in other stacks: the most negative of five caps of unknown dose (Kirsch et al., Applied Physics Letters, 2008), whose shifts were 0.25 to 0.6 V in size (Sivasubramani et al., VLSI Symposium 2007).", "limits": "There is no silicon channel, gate metal or fixed charge, and the layer was put at the interface by hand. The potentials have no explicit long-range electrostatics. PET-MAD's energies favour large dipoles more than r²SCAN's do, so it probably exaggerates differences between layers. The slab's free faces can set its gap. The melt's height is fixed by an assumed volume for each oxide, which the added thickness mostly repeats.", "note": "This is one small glass. Its step scatters from glass to glass by 0.6 to 1.2 V, depending on the layer, so only the mean of many is a prediction. A state's shares are as the DFT code divides it among the atoms, and another division would give other shares.", "zero_of_the_shifts": "The blank only adds HfO₂ to HfO₂, which should shift nothing, yet its vacuum step lies 0.26 ± 0.05 V from that of the stack with no layer, for an unknown cause. So the zero of these shifts is unsure by about that much, and those from the blank were mostly more negative than the measured ones.", "threshold_shift_of_all_cells_V": {"mean": -1.174, "standard_error": 0.09, "cells": 127, "mean_from_the_stack_with_no_layer": -0.912}, "r2SCAN": {"vacuum_step_hafnia_less_silica_eV": 0.1, "slab_gap_eV": 3.932, "highest_filled_state_shares": {"Si": 0.0, "O": 0.96, "Hf": 0.04, "Sr": 0.0, "Ba": 0.0}, "lowest_empty_state_shares": {"Si": 0.15, "O": 0.65, "Hf": 0.03, "Sr": 0.07, "Ba": 0.11}, "threshold_shift_V": -1.966, "largest_force_left_eV_per_angstrom": 0.057, "dopants": {"Ba": {"effective_coordination_number": 5.99, "oxygen_bond_angstrom": 2.723, "share_of_its_oxygens_on_Si": 0.71, "share_of_its_oxygens_on_Hf": 0.46}, "Sr": {"effective_coordination_number": 5.28, "oxygen_bond_angstrom": 2.526, "share_of_its_oxygens_on_Si": 0.59, "share_of_its_oxygens_on_Hf": 0.59}}, "Si_O_Si_bridges": 41, "oxygens_on_one_Si": 14, "O_O_bonds": 0}, "structure_from_the_learned_potentials": {"cell_angstrom": [10.5, 10.5, 30.0], "elements": "Si O O O O Si O Si O O O O O O O O Si O O O O Si Si O Si Si Si Si O O O O O O O O O Si O O O Si Si O O O Si O Si Si Si Si O O Si O O O O O O O Si Si O O Si Si O Si O O O O O O O Hf O O O O O O Hf Hf Hf Hf Hf Hf Hf O O Hf Hf Hf Hf Hf Hf Hf Hf Hf Hf O O O O O Hf O O O Hf O O Hf O O O O O O O O O O O O O Hf O O Hf O O O O O Hf O O O O O O O O O O O Sr O Sr O Sr Ba Ba Sr Ba Ba", "tags": "0000011001100101111111111000100010000001101111100111010010010100111111102211121211121211122221211111122122122111212211122212221222112222111221121111111111111111", "positions_angstrom": [[9.438, 1.567, 7.634], [3.667, 6.087, 7.793], [10.252, 8.343, 6.014], [7.912, 2.169, 7.787], [0.241, 3.894, 8.915], [9.875, 9.702, 12.196], [6.314, 0.848, 11.946], [0.986, 3.529, 7.542], [6.335, 0.138, 7.548], [5.54, 7.898, 12.274], [5.955, 9.451, 10.142], [3.45, 8.221, 9.317], [4.907, 9.695, 5.657], [1.851, 2.03, 10.558], [9.073, 8.654, 8.513], [1.289, 3.271, 13.214], [0.628, 4.685, 12.788], [10.343, 0.563, 11.469], [8.412, 10.096, 12.822], [0.404, 9.314, 13.373], [2.222, 5.549, 16.184], [6.125, 7.946, 10.797], [7.472, 0.974, 13.058], [0.716, 1.259, 14.925], [10.009, 4.847, 10.01], [6.342, 1.71, 7.904], [2.511, 9.424, 8.727], [1.383, 8.343, 6.217], [3.137, 2.443, 14.975], [2.467, 2.821, 7.664], [5.47, 8.047, 7.597], [5.261, 2.635, 7.088], [8.268, 2.389, 12.791], [9.355, 0.16, 6.853], [1.267, 4.969, 6.868], [10.402, 2.577, 6.778], [9.43, 6.233, 9.254], [3.481, 10.419, 6.068], [10.253, 1.352, 9.028], [1.637, 10.074, 9.893], [5.384, 6.774, 9.879], [2.72, 5.62, 6.547], [7.642, 5.641, 16.824], [8.786, 4.103, 10.798], [5.932, 1.638, 9.48], [1.492, 5.849, 13.516], [3.138, 1.736, 11.536], [7.583, 8.795, 6.268], [6.082, 9.27, 6.733], [5.595, 0.485, 10.567], [2.078, 6.53, 14.913], [9.07, 7.735, 9.85], [2.229, 6.995, 5.783], [2.511, 0.967, 12.892], [9.071, 9.065, 6.924], [2.196, 9.582, 5.498], [3.996, 2.997, 11.848], [1.453, 8.596, 7.823], [3.56, 4.339, 5.88], [7.687, 7.573, 10.671], [3.37, 10.364, 7.709], [9.95, 8.477, 11.054], [4.518, 7.212, 8.606], [3.714, 2.834, 6.567], [6.838, 1.008, 14.52], [1.032, 7.699, 15.34], [1.894, 1.986, 14.058], [8.308, 3.99, 12.388], [0.627, 5.121, 11.201], [0.744, 0.926, 10.202], [3.987, 0.468, 10.871], [3.457, 1.497, 5.637], [0.289, 9.81, 22.475], [3.793, 2.036, 22.684], [0.69, 9.182, 18.056], [8.343, 7.084, 16.426], [4.102, 0.894, 17.97], [7.292, 0.564, 24.064], [5.362, 3.174, 20.827], [7.288, 9.81, 22.477], [7.257, 5.627, 18.433], [5.744, 8.338, 20.859], [1.873, 3.333, 20.764], [5.54, 6.971, 24.495], [7.198, 6.744, 20.239], [3.791, 0.562, 24.063], [8.724, 3.994, 19.016], [7.404, 9.937, 20.154], [0.599, 9.691, 15.416], [2.04, 8.401, 22.96], [9.041, 3.154, 22.98], [9.039, 4.528, 24.449], [2.042, 1.714, 24.499], [7.604, 9.025, 16.995], [5.54, 8.401, 22.96], [0.179, 1.836, 20.215], [3.816, 4.353, 20.349], [5.52, 2.006, 19.106], [2.628, 10.009, 18.216], [3.839, 7.608, 20.386], [0.24, 9.135, 20.113], [7.29, 5.821, 24.074], [3.79, 5.821, 24.074], [1.579, 0.444, 19.709], [9.04, 6.97, 24.495], [5.539, 9.775, 24.427], [2.453, 10.028, 16.209], [2.038, 4.528, 24.448], [5.541, 3.153, 22.98], [2.102, 8.578, 20.872], [7.181, 0.146, 18.078], [9.349, 0.257, 20.184], [0.29, 5.82, 24.073], [7.339, 8.207, 18.843], [3.788, 4.561, 22.494], [0.291, 0.564, 24.063], [9.206, 3.082, 20.824], [10.096, 2.348, 18.426], [7.175, 2.844, 18.433], [0.289, 4.562, 22.493], [5.54, 4.529, 24.448], [7.291, 4.563, 22.494], [2.538, 5.989, 20.336], [0.29, 2.039, 22.684], [9.043, 9.773, 24.428], [2.039, 6.97, 24.493], [9.224, 9.794, 16.014], [3.79, 7.284, 22.678], [0.289, 7.284, 22.676], [9.04, 8.4, 22.96], [8.783, 8.376, 20.885], [8.82, 5.574, 20.435], [2.042, 3.153, 22.98], [9.041, 1.713, 24.502], [7.29, 7.284, 22.677], [7.292, 2.039, 22.685], [4.085, 3.548, 18.587], [0.251, 4.717, 18.82], [0.503, 5.506, 20.562], [5.543, 1.713, 24.502], [2.041, 9.776, 24.428], [5.151, 5.99, 20.138], [5.902, 0.616, 20.415], [3.786, 9.809, 22.475], [9.574, 4.651, 13.252], [3.69, 8.341, 18.544], [6.032, 8.709, 15.904], [3.529, 7.088, 14.476], [0.232, 7.219, 19.683], [6.372, 5.496, 15.831], [7.126, 7.137, 13.995], [8.828, 4.525, 16.844], [4.712, 0.396, 15.601], [7.034, 4.839, 12.802], [4.555, 6.851, 16.787], [2.91, 8.428, 12.213], [8.595, 1.936, 16.268], [0.151, 6.701, 17.392], [1.975, 3.152, 17.29], [4.666, 4.375, 13.694]]}, "structure_after_r2SCAN": {"cell_angstrom": [10.5, 10.5, 30.0], "elements": "Si O O O O Si O Si O O O O O O O O Si O O O O Si Si O Si Si Si Si O O O O O O O O O Si O O O Si Si O O O Si O Si Si Si Si O O Si O O O O O O O Si Si O O Si Si O Si O O O O O O O Hf O O O O O O Hf Hf Hf Hf Hf Hf Hf O O Hf Hf Hf Hf Hf Hf Hf Hf Hf Hf O O O O O Hf O O O Hf O O Hf O O O O O O O O O O O O O Hf O O Hf O O O O O Hf O O O O O O O O O O O Sr O Sr O Sr Ba Ba Sr Ba Ba", "tags": "0000011001100101111111111000100010000001101111100111010010010100111111102211121211121211122221211111122122122111212211122212221222112222111221121111111111111111", "positions_angstrom": [[9.438, 1.567, 7.634], [3.667, 6.087, 7.793], [10.252, 8.343, 6.014], [7.912, 2.169, 7.787], [0.241, 3.894, 8.915], [9.916, 9.689, 12.175], [6.276, 0.78, 11.928], [0.986, 3.529, 7.542], [6.335, 0.138, 7.548], [5.517, 7.981, 12.189], [6.015, 9.457, 10.035], [3.45, 8.221, 9.317], [4.907, 9.695, 5.657], [1.875, 2.032, 10.491], [9.073, 8.654, 8.513], [1.351, 3.213, 13.117], [0.675, 4.632, 12.739], [10.372, 0.569, 11.465], [8.419, 10.062, 12.719], [0.438, 9.311, 13.34], [2.342, 5.529, 16.104], [6.138, 7.97, 10.734], [7.505, 0.941, 12.961], [0.818, 1.24, 14.873], [10.022, 4.855, 9.995], [6.342, 1.71, 7.904], [2.511, 9.424, 8.727], [1.383, 8.343, 6.217], [3.241, 2.425, 14.839], [2.467, 2.821, 7.664], [5.47, 8.047, 7.597], [5.261, 2.635, 7.088], [8.289, 2.34, 12.637], [9.355, 0.16, 6.853], [1.267, 4.969, 6.868], [10.402, 2.577, 6.778], [9.43, 6.233, 9.254], [3.481, 10.419, 6.068], [10.253, 1.352, 9.028], [1.624, 10.07, 9.876], [5.424, 6.766, 9.84], [2.72, 5.62, 6.547], [7.748, 5.636, 16.583], [8.802, 4.09, 10.733], [5.959, 1.65, 9.476], [1.529, 5.783, 13.478], [3.182, 1.717, 11.433], [7.583, 8.795, 6.268], [6.082, 9.27, 6.733], [5.608, 0.46, 10.515], [2.252, 6.465, 14.8], [9.085, 7.733, 9.849], [2.229, 6.995, 5.783], [2.575, 0.932, 12.791], [9.071, 9.065, 6.924], [2.196, 9.582, 5.498], [4.078, 2.954, 11.708], [1.453, 8.596, 7.823], [3.56, 4.339, 5.88], [7.702, 7.578, 10.672], [3.37, 10.364, 7.709], [9.982, 8.472, 11.024], [4.518, 7.212, 8.606], [3.714, 2.834, 6.567], [6.938, 1.025, 14.442], [1.313, 7.732, 15.185], [1.975, 1.946, 13.971], [8.344, 3.953, 12.315], [0.652, 5.109, 11.165], [0.754, 0.929, 10.192], [3.994, 0.426, 10.751], [3.457, 1.497, 5.637], [0.414, 9.894, 22.193], [3.918, 2.12, 22.401], [0.808, 9.307, 17.649], [8.387, 7.09, 16.141], [4.197, 0.989, 17.794], [7.417, 0.648, 23.782], [5.479, 3.267, 20.55], [7.412, 9.894, 22.195], [7.357, 5.666, 18.188], [5.883, 8.433, 20.57], [2.025, 3.364, 20.478], [5.664, 7.055, 24.213], [7.325, 6.816, 19.98], [3.916, 0.646, 23.78], [8.858, 4.052, 18.789], [7.506, 10.005, 19.89], [0.726, 9.677, 15.437], [2.165, 8.485, 22.677], [9.166, 3.238, 22.697], [9.163, 4.612, 24.166], [2.166, 1.798, 24.217], [7.645, 9.05, 16.735], [5.665, 8.485, 22.677], [0.308, 1.903, 20.001], [3.932, 4.436, 20.069], [5.66, 2.099, 18.86], [2.798, 10.056, 17.976], [3.959, 7.692, 20.137], [0.344, 9.223, 19.818], [7.414, 5.904, 23.792], [3.914, 5.905, 23.791], [1.647, 0.492, 19.403], [9.164, 7.054, 24.212], [5.664, 9.859, 24.144], [2.675, 10.066, 15.984], [2.163, 4.612, 24.166], [5.666, 3.237, 22.698], [2.21, 8.666, 20.57], [7.197, 0.19, 17.782], [9.45, 0.326, 19.903], [0.414, 5.904, 23.79], [7.511, 8.256, 18.581], [3.913, 4.645, 22.212], [0.416, 0.648, 23.78], [9.314, 3.144, 20.572], [10.223, 2.427, 18.218], [7.327, 2.892, 18.188], [0.414, 4.646, 22.211], [5.665, 4.613, 24.166], [7.415, 4.646, 22.211], [2.652, 6.077, 20.08], [0.415, 2.123, 22.402], [9.168, 9.857, 24.145], [2.164, 7.054, 24.211], [9.28, 9.79, 15.817], [3.915, 7.368, 22.396], [0.414, 7.368, 22.394], [9.165, 8.484, 22.678], [8.916, 8.443, 20.609], [8.955, 5.663, 20.176], [2.167, 3.237, 22.697], [9.166, 1.797, 24.219], [7.415, 7.368, 22.394], [7.417, 2.122, 22.403], [4.258, 3.703, 18.282], [0.386, 4.788, 18.602], [0.611, 5.652, 20.3], [5.668, 1.797, 24.22], [2.166, 9.859, 24.146], [5.256, 6.088, 19.841], [6.054, 0.728, 20.173], [3.91, 9.893, 22.192], [9.621, 4.552, 13.197], [3.853, 8.396, 18.288], [6.057, 8.668, 15.684], [3.729, 6.88, 14.314], [0.351, 7.332, 19.33], [6.467, 5.408, 15.63], [7.095, 7.141, 13.84], [8.985, 4.579, 16.622], [4.873, 0.418, 15.477], [7.083, 4.82, 12.707], [4.685, 6.672, 16.743], [2.943, 8.548, 12.322], [8.751, 1.942, 16.085], [0.195, 6.666, 17.096], [2.092, 3.141, 17.144], [4.754, 4.304, 13.61]]}, "run_times": ["melt and quench of 2 cells with the learned potential PET-MAD, 64 runs (160 atoms): 2,020 to 5,320 s each on 4 vCPUs (AMD EPYC, Intel Xeon).", "r²SCAN relaxation, 127 runs (160 atoms): 115 to 1,219 s each on 16 vCPUs (AMD EPYC, Intel Xeon).", "HSE06 single point, 4 runs (160 atoms): 393 to 486 s each on 16 vCPUs (AMD EPYC)."]}